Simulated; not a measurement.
{"material": "amorphous SiO₂/largely crystalline HfO₂ with an oxide layer of Li, at 10.9×10¹⁴ cations/cm²", "family": "thinner and thicker dipole layers between amorphous silica and largely crystalline hafnia", "design": {"dopant": "Li", "codopant": null, "share": 50, "cations": 12}, "added_cations_1e14_per_cm2": {"Li": 10.88}, "method": "Learned potentials made this structure. NEP89 quenched the two films, and PET-MAD relaxed them, and then, with every mass set to 25 u, melted the middle of the stack at 5000 K, held it at 3200 K for 4.5 ps, cooled it to 1400 K in 9 ps and then to 100 K, and relaxed it. r²SCAN at 500 eV (PAW, Γ point, dipole correction) then relaxed it for up to 12 steps, towards 0.12 eV/Å. Atoms tagged 0 stayed where the potentials put them, and those tagged 2 moved as one body. The undoped stacks' and crystalline oxides' values were calculated beforehand in the DFT code, with the same PAW files. A threshold shift is the vacuum step of a blank, which is the same stack with a layer of HfO₂, less this stack's. The blank's layer has as many cations as this one. What HSE06 adds to the blank is taken from a blank with eight. No cell was tested for whether bonds still join the silica to the hafnia.", "check_against_measurements": "At this dose the method failed its check. With La, Al and Y, mean shifts from the blank were 0.37 V off, where predicting no shift gives 0.29, though the three came out in the measured order. From the stack with no layer, which wasn't the check's zero, they were 0.20 V off. The measured values were interpolated or scaled from other doses, and the other elements and quantities are unchecked at this one. No measured shift was compared for Li.", "limits": "There is no silicon channel, gate metal or fixed charge, and the layer was put at the interface by hand. The potentials have no explicit long-range electrostatics. PET-MAD's energies favour large dipoles more than r²SCAN's do, so it probably exaggerates differences between layers. The slab's free faces can set its gap. The melt's height is fixed by an assumed volume for each oxide, which the added thickness mostly repeats.", "note": "This is one small glass. Its step scatters from glass to glass by 0.6 to 1.2 V, depending on the layer, so only the mean of many is a prediction. A state's shares are as the DFT code divides it among the atoms, and another division would give other shares.", "zero_of_the_shifts": "The blank only adds HfO₂ to HfO₂, which should shift nothing, yet its vacuum step lies 0.41 ± 0.05 V from that of the stack with no layer, for an unknown cause. So the zero of these shifts is unsure by about that much, and those from the blank were mostly more negative than the measured ones.", "threshold_shift_of_all_cells_V": {"mean": -1.073, "standard_error": 0.085, "cells": 125, "mean_from_the_stack_with_no_layer": -0.671}, "r2SCAN": {"vacuum_step_hafnia_less_silica_eV": 1.124, "slab_gap_eV": 2.996, "highest_filled_state_shares": {"O": 0.95, "Si": 0.0, "Hf": 0.04, "Li": 0.01}, "lowest_empty_state_shares": {"O": 0.68, "Si": 0.29, "Hf": 0.0, "Li": 0.03}, "threshold_shift_V": -2.375, "largest_force_left_eV_per_angstrom": 0.079, "dopants": {"Li": {"effective_coordination_number": 3.09, "oxygen_bond_angstrom": 1.964, "share_of_its_oxygens_on_Si": 0.62, "share_of_its_oxygens_on_Hf": 0.53}}, "Si_O_Si_bridges": 43, "oxygens_on_one_Si": 12, "O_O_bonds": 0}, "structure_from_the_learned_potentials": {"cell_angstrom": [10.5, 10.5, 28.0], "elements": "O O O O Si O O Si Si Si O O Si O O O O Si Si O O O O O Si Si O Si O O O O O Si Si Si O Si Si Si Si O O O O O O Si O O O O O O O O O O Si Si Si O O Si O O Si O O O Si O O O Hf O O Hf O O O Hf O O Hf O Hf Hf O O O O Hf Hf Hf O O O Hf Hf O O O O O O O Hf Hf Hf Hf O O Hf Hf O O O O Hf O O Hf Hf O Hf O Hf O O O Hf O O O O O O Hf O O O O O Li Li O Li Li O Li O O Li Li Li Li Li O O Li Li", "tags": "010010111110011101101110100110101000000001110010011010100001000001101110212112121222212221121112211222222211111112221111121121121212121222221211111111111111111111", "positions_angstrom": [[6.782, 2.084, 7.442], [10.46, 6.96, 10.184], [2.41, 1.189, 8.239], [6.141, 0.869, 5.202], [3.708, 6.218, 12.621], [6.708, 7.78, 6.47], [6.69, 7.701, 10.533], [10.273, 1.468, 11.329], [0.547, 3.273, 15.437], [6.106, 8.236, 11.988], [4.405, 4.696, 12.269], [4.824, 8.987, 5.323], [7.979, 6.825, 6.888], [5.106, 2.094, 11.887], [5.12, 5.932, 9.776], [1.694, 10.424, 14.503], [10.348, 5.186, 8.124], [2.32, 0.496, 9.706], [9.49, 6.312, 9.139], [9.706, 1.882, 7.844], [1.197, 1.328, 10.506], [7.242, 8.12, 13.176], [9.57, 2.883, 11.6], [5.014, 4.557, 7.639], [5.157, 0.667, 11.088], [10.426, 5.354, 6.508], [1.465, 5.712, 6.056], [0.314, 0.651, 14.126], [2.024, 9.389, 9.356], [2.702, 5.34, 8.334], [0.585, 2.286, 14.126], [10.083, 3.88, 5.952], [6.841, 5.903, 12.186], [9.359, 0.531, 8.678], [7.016, 2.098, 5.829], [4.957, 0.007, 5.93], [5.346, 5.989, 5.38], [6.513, 0.741, 8.299], [1.21, 9.049, 7.962], [5.143, 7.518, 5.99], [9.977, 2.309, 6.298], [8.159, 5.592, 9.816], [9.284, 5.754, 12.687], [10.392, 0.429, 12.545], [9.336, 6.486, 6.013], [7.905, 10.429, 8.317], [3.689, 0.396, 10.521], [2.366, 6.455, 7.207], [0.948, 1.643, 5.963], [5.781, 9.877, 11.817], [6.167, 1.056, 9.834], [7.331, 5.355, 7.078], [9.701, 4.125, 15.177], [8.602, 1.874, 5.489], [3.945, 3.6, 9.927], [1.222, 7.476, 7.752], [6.362, 3.542, 5.429], [3.753, 7.246, 6.853], [2.174, 0.802, 6.643], [6.651, 5.871, 10.559], [5.979, 4.816, 6.358], [10.334, 9.829, 8.237], [5.356, 10.391, 7.528], [4.13, 4.898, 8.955], [1.809, 9.721, 6.615], [7.448, 6.955, 17.086], [4.968, 3.6, 11.217], [3.577, 0.885, 5.822], [9.192, 0.804, 10.245], [6.467, 4.001, 10.702], [8.068, 6.564, 13.448], [8.545, 7.534, 8.208], [7.643, 5.607, 20.972], [2.017, 4.227, 18.404], [2.391, 6.726, 21.268], [2.385, 6.827, 19.104], [1.805, 4.277, 15.466], [9.393, 1.475, 21.27], [9.542, 0.165, 15.002], [7.641, 8.133, 20.779], [7.282, 5.637, 14.595], [4.141, 4.143, 22.368], [4.133, 2.886, 20.785], [5.892, 8.099, 22.731], [2.391, 1.478, 21.27], [7.562, 4.387, 17.135], [5.893, 6.725, 21.263], [4.141, 9.392, 22.366], [2.394, 5.292, 22.798], [9.372, 6.892, 19.188], [2.98, 9.484, 18.212], [0.638, 8.133, 20.782], [7.686, 8.313, 18.57], [2.525, 9.656, 16.188], [3.936, 3.198, 18.509], [5.895, 5.291, 22.792], [0.64, 2.884, 20.787], [9.184, 9.549, 18.699], [5.914, 0.387, 17.264], [5.893, 1.475, 21.268], [9.392, 2.848, 22.74], [2.389, 8.1, 22.738], [5.892, 0.039, 22.795], [2.393, 0.041, 22.796], [4.141, 0.36, 20.976], [7.641, 2.883, 20.784], [6.093, 1.519, 19.141], [9.306, 0.294, 17.111], [7.604, 2.918, 18.604], [0.656, 2.708, 18.659], [4.1, 7.989, 18.682], [0.348, 2.253, 16.706], [4.277, 1.666, 17.355], [0.642, 9.388, 22.367], [7.642, 9.388, 22.365], [9.393, 0.038, 22.796], [4.622, 9.879, 15.993], [5.789, 4.06, 18.934], [2.205, 7.751, 15.779], [2.954, 5.853, 15.944], [0.151, 6.282, 16.773], [7.642, 0.358, 20.978], [5.956, 5.55, 17.59], [8.78, 5.707, 16.049], [9.391, 8.096, 22.734], [0.514, 5.853, 18.636], [2.409, 1.747, 19.2], [7.644, 4.141, 22.365], [5.89, 6.819, 19.182], [9.391, 5.29, 22.794], [0.678, 9.96, 17.063], [0.642, 4.14, 22.371], [9.086, 7.295, 14.687], [5.891, 2.851, 22.736], [7.604, 9.603, 16.697], [0.642, 0.357, 20.977], [0.644, 5.605, 20.978], [2.391, 2.85, 22.741], [9.394, 6.724, 21.265], [4.133, 8.135, 20.782], [9.377, 1.659, 19.02], [4.141, 5.609, 20.977], [4.529, 7.028, 16.927], [5.794, 9.326, 18.584], [0.566, 9.266, 19.011], [7.596, 8.674, 9.29], [9.823, 4.229, 18.668], [0.362, 6.417, 12.05], [8.807, 4.63, 11.353], [7.591, 1.636, 17.04], [9.762, 3.886, 13.306], [2.288, 6.439, 11.968], [4.676, 7.517, 12.28], [5.532, 8.251, 15.789], [3.69, 0.452, 18.939], [0.272, 7.802, 15.629], [1.78, 7.414, 10.443], [8.32, 9.114, 14.777], [3.899, 6.033, 14.237], [4.263, 4.549, 16.914], [5.794, 5.091, 13.71], [7.743, 2.477, 10.698]]}, "structure_after_r2SCAN": {"cell_angstrom": [10.5, 10.5, 28.0], "elements": "O O O O Si O O Si Si Si O O Si O O O O Si Si O O O O O Si Si O Si O O O O O Si Si Si O Si Si Si Si O O O O O O Si O O O O O O O O O O Si Si Si O O Si O O Si O O O Si O O O Hf O O Hf O O O Hf O O Hf O Hf Hf O O O O Hf Hf Hf O O O Hf Hf O O O O O O O Hf Hf Hf Hf O O Hf Hf O O O O Hf O O Hf Hf O Hf O Hf O O O Hf O O O O O O Hf O O O O O Li Li O Li Li O Li O O Li Li Li Li Li O O Li Li", "tags": "010010111110011101101110100110101000000001110010011010100001000001101110212112121222212221121112211222222211111112221111121121121212121222221211111111111111111111", "positions_angstrom": [[6.782, 2.084, 7.442], [10.443, 6.984, 10.181], [2.41, 1.189, 8.239], [6.141, 0.869, 5.202], [3.687, 6.227, 12.657], [6.708, 7.78, 6.47], [6.683, 7.678, 10.534], [10.262, 1.545, 11.344], [0.382, 3.424, 15.6], [6.108, 8.229, 11.989], [4.398, 4.716, 12.279], [4.824, 8.987, 5.323], [7.979, 6.825, 6.888], [5.091, 2.101, 11.881], [5.121, 5.944, 9.746], [1.555, 10.618, 14.622], [10.348, 5.186, 8.124], [2.312, 0.507, 9.717], [9.484, 6.302, 9.148], [9.706, 1.882, 7.844], [1.197, 1.332, 10.53], [7.281, 8.146, 13.124], [9.569, 2.98, 11.541], [5.014, 4.557, 7.639], [5.156, 0.674, 11.092], [10.426, 5.354, 6.508], [1.465, 5.712, 6.056], [0.171, 0.827, 14.232], [2.019, 9.398, 9.354], [2.702, 5.34, 8.334], [0.401, 2.473, 14.248], [10.083, 3.88, 5.952], [6.897, 5.851, 12.179], [9.359, 0.531, 8.678], [7.016, 2.098, 5.829], [4.957, 0.007, 5.93], [5.346, 5.989, 5.38], [6.513, 0.741, 8.299], [1.21, 9.049, 7.962], [5.143, 7.518, 5.99], [9.977, 2.309, 6.298], [8.16, 5.574, 9.809], [9.33, 5.865, 12.805], [10.33, 0.588, 12.623], [9.336, 6.486, 6.013], [7.905, 10.429, 8.317], [3.693, 0.405, 10.501], [2.366, 6.455, 7.207], [0.948, 1.643, 5.963], [5.768, 9.867, 11.795], [6.155, 1.06, 9.824], [7.331, 5.355, 7.078], [9.526, 4.261, 15.359], [8.602, 1.874, 5.489], [3.922, 3.613, 9.932], [1.222, 7.476, 7.752], [6.362, 3.542, 5.429], [3.753, 7.246, 6.853], [2.174, 0.802, 6.643], [6.644, 5.859, 10.572], [5.979, 4.816, 6.358], [10.334, 9.829, 8.237], [5.356, 10.391, 7.528], [4.13, 4.898, 8.955], [1.809, 9.721, 6.615], [7.201, 7.116, 17.179], [4.946, 3.611, 11.23], [3.577, 0.885, 5.822], [9.215, 0.823, 10.243], [6.427, 4.006, 10.663], [8.103, 6.663, 13.554], [8.545, 7.534, 8.208], [7.421, 5.771, 21.12], [1.793, 4.385, 18.588], [2.169, 6.89, 21.417], [2.165, 6.996, 19.248], [1.632, 4.441, 15.608], [9.171, 1.638, 21.418], [9.373, 0.346, 15.068], [7.419, 8.297, 20.928], [7.247, 5.739, 14.636], [3.919, 4.306, 22.517], [3.911, 3.05, 20.934], [5.67, 8.262, 22.88], [2.169, 1.641, 21.418], [7.344, 4.541, 17.274], [5.671, 6.888, 21.412], [3.919, 9.555, 22.514], [2.172, 5.456, 22.946], [9.136, 7.04, 19.319], [2.781, 9.625, 18.31], [0.416, 8.296, 20.93], [7.51, 8.436, 18.731], [2.369, 9.775, 16.283], [3.715, 3.354, 18.674], [5.673, 5.454, 22.94], [0.418, 3.047, 20.935], [8.967, 9.718, 18.833], [5.715, 0.564, 17.421], [5.67, 1.639, 21.416], [9.17, 3.011, 22.888], [2.167, 8.263, 22.886], [5.67, 0.203, 22.943], [2.171, 0.205, 22.944], [3.919, 0.524, 21.124], [7.419, 3.047, 20.932], [5.901, 1.661, 19.28], [9.116, 0.413, 17.221], [7.409, 3.065, 18.743], [0.441, 2.863, 18.818], [3.881, 8.13, 18.833], [0.215, 2.379, 16.847], [4.082, 1.835, 17.514], [0.419, 9.552, 22.515], [7.42, 9.551, 22.513], [9.17, 0.201, 22.945], [4.455, 10.033, 16.134], [5.581, 4.198, 19.084], [2.055, 7.875, 15.817], [2.84, 6.003, 15.998], [-0.061, 6.459, 16.941], [7.42, 0.522, 21.126], [5.737, 5.689, 17.756], [8.598, 5.848, 16.227], [9.169, 8.26, 22.883], [0.318, 6.004, 18.79], [2.187, 1.896, 19.342], [7.421, 4.305, 22.513], [5.678, 6.968, 19.328], [9.169, 5.454, 22.942], [0.458, 10.009, 17.119], [0.42, 4.303, 22.519], [8.996, 7.425, 14.817], [5.669, 3.014, 22.884], [7.429, 9.729, 16.775], [0.42, 0.52, 21.125], [0.422, 5.769, 21.126], [2.168, 3.014, 22.89], [9.172, 6.888, 21.413], [3.911, 8.299, 20.93], [9.171, 1.812, 19.153], [3.919, 5.773, 21.125], [4.332, 7.181, 17.062], [5.606, 9.445, 18.67], [0.365, 9.398, 19.126], [7.75, 8.676, 9.443], [9.604, 4.385, 18.77], [0.406, 6.433, 12.104], [8.796, 4.772, 11.474], [7.401, 1.784, 17.173], [9.673, 3.975, 13.463], [2.303, 6.465, 11.93], [4.702, 7.49, 12.316], [5.629, 8.483, 16.254], [3.447, 0.602, 19.073], [0.118, 7.944, 15.791], [1.751, 7.492, 10.484], [8.211, 9.248, 14.908], [3.793, 6.046, 14.27], [4.045, 4.704, 17.079], [5.799, 5.143, 13.748], [7.794, 2.622, 10.678]]}, "run_times": ["melt and quench of 2 cells with the learned potential PET-MAD, 64 runs (162 atoms): 2,382 to 5,534 s each on 4 vCPUs (AMD EPYC, Intel Xeon).", "r²SCAN relaxation, 125 runs (162 atoms): 84 to 815 s each on 16 vCPUs (AMD EPYC, Intel Xeon).", "HSE06 single point, 4 runs (162 atoms): 413 to 590 s each on 16 vCPUs (AMD EPYC)."]}